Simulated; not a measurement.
{"formula": "C11H15NO3", "space_group": "P-1", "property": "electric field gradients and quadrupole couplings", "method": {"name": "r²SCAN+rVV10", "program": "dft", "known_error": "In our tests on 74 crystals, 83 quadrupole couplings of various elements lay typically 10% from the measured ones, and within 25% four times in five, though small ones can be far off."}, "notes": ["The gradients are for atoms at rest. Vzz is the tensor's principal value of largest size. A coupling is the size of eQVzz/h, for the isotope's tabulated quadrupole moment Q (Stone, IAEA, INDC(NDS)-0833, 2021). A site's number counts its element's sites in the structure's order.", "Our tests had no ²H, and no ¹⁴N in a molecule. Where water or a CH₃, NH₃ or NH₄ group turns, a measured coupling is an average, and can be far smaller.", "The remaining notes are on the crystal's structure and ground state.", "In a crystal of molecules, the gap in r²SCAN+rVV10 was typically 35 to 45% narrower than by G₀W₀ in our tests."], "caution": "Some of these results are doubtful; see the notes after them.", "values": {"sites": {"C1": {"Vzz_1e21_V_per_m2": -2.21, "asymmetry": 0.03}, "C2": {"Vzz_1e21_V_per_m2": -3.26, "asymmetry": 0.81}, "C3": {"Vzz_1e21_V_per_m2": 1.78, "asymmetry": 0.65}, "C4": {"Vzz_1e21_V_per_m2": -0.48, "asymmetry": 0.95}, "C5": {"Vzz_1e21_V_per_m2": -0.6, "asymmetry": 0.85}, "C6": {"Vzz_1e21_V_per_m2": 4.68, "asymmetry": 0.08}, "C7": {"Vzz_1e21_V_per_m2": 1.39, "asymmetry": 0.06}, "C8": {"Vzz_1e21_V_per_m2": 2.04, "asymmetry": 0.14}, "C9": {"Vzz_1e21_V_per_m2": -0.55, "asymmetry": 0.8}, "C10": {"Vzz_1e21_V_per_m2": 3.32, "asymmetry": 0.14}, "C11": {"Vzz_1e21_V_per_m2": -0.29, "asymmetry": 0.9}, "H1": {"Vzz_1e21_V_per_m2": 2.73, "asymmetry": 0.01, "isotope": "2H", "quadrupole_coupling_size_MHz": 0.189, "highest_NQR_line_MHz": 0.142}, "H2": {"Vzz_1e21_V_per_m2": 2.73, "asymmetry": 0.02, "isotope": "2H", "quadrupole_coupling_size_MHz": 0.189, "highest_NQR_line_MHz": 0.143}, "H3": {"Vzz_1e21_V_per_m2": 2.58, "asymmetry": 0.06, "isotope": "2H", "quadrupole_coupling_size_MHz": 0.178, "highest_NQR_line_MHz": 0.136}, "H4": {"Vzz_1e21_V_per_m2": 2.98, "asymmetry": 0.09, "isotope": "2H", "quadrupole_coupling_size_MHz": 0.206, "highest_NQR_line_MHz": 0.159}, "H5": {"Vzz_1e21_V_per_m2": 2.73, "asymmetry": 0.02, "isotope": "2H", "quadrupole_coupling_size_MHz": 0.189, "highest_NQR_line_MHz": 0.142}, "H6": {"Vzz_1e21_V_per_m2": 2.76, "asymmetry": 0.15, "isotope": "2H", "quadrupole_coupling_size_MHz": 0.191, "highest_NQR_line_MHz": 0.151}, "H7": {"Vzz_1e21_V_per_m2": 2.68, "asymmetry": 0.02, "isotope": "2H", "quadrupole_coupling_size_MHz": 0.185, "highest_NQR_line_MHz": 0.14}, "H8": {"Vzz_1e21_V_per_m2": 3.06, "asymmetry": 0.07, "isotope": "2H", "quadrupole_coupling_size_MHz": 0.212, "highest_NQR_line_MHz": 0.162}, "H9": {"Vzz_1e21_V_per_m2": 2.7, "asymmetry": 0.02, "isotope": "2H", "quadrupole_coupling_size_MHz": 0.187, "highest_NQR_line_MHz": 0.141}, "H10": {"Vzz_1e21_V_per_m2": 2.76, "asymmetry": 0.01, "isotope": "2H", "quadrupole_coupling_size_MHz": 0.19, "highest_NQR_line_MHz": 0.143}, "H11": {"Vzz_1e21_V_per_m2": 2.72, "asymmetry": 0.01, "isotope": "2H", "quadrupole_coupling_size_MHz": 0.188, "highest_NQR_line_MHz": 0.142}, "H12": {"Vzz_1e21_V_per_m2": 2.6, "asymmetry": 0.06, "isotope": "2H", "quadrupole_coupling_size_MHz": 0.18, "highest_NQR_line_MHz": 0.137}, "H13": {"Vzz_1e21_V_per_m2": 3.04, "asymmetry": 0.05, "isotope": "2H", "quadrupole_coupling_size_MHz": 0.21, "highest_NQR_line_MHz": 0.16}, "H14": {"Vzz_1e21_V_per_m2": 3.65, "asymmetry": 0.15, "isotope": "2H", "quadrupole_coupling_size_MHz": 0.252, "highest_NQR_line_MHz": 0.199}, "H15": {"Vzz_1e21_V_per_m2": 2.68, "asymmetry": 0.02, "isotope": "2H", "quadrupole_coupling_size_MHz": 0.185, "highest_NQR_line_MHz": 0.14}, "O1": {"Vzz_1e21_V_per_m2": -13.6, "asymmetry": 0.34, "isotope": "17O", "quadrupole_coupling_size_MHz": 8.44, "highest_NQR_line_MHz": 2.48}, "O2": {"Vzz_1e21_V_per_m2": 15.9, "asymmetry": 0.42, "isotope": "17O", "quadrupole_coupling_size_MHz": 9.81, "highest_NQR_line_MHz": 2.85}, "O3": {"Vzz_1e21_V_per_m2": -16.2, "asymmetry": 0.93, "isotope": "17O", "quadrupole_coupling_size_MHz": 10.0, "highest_NQR_line_MHz": 2.68}, "N": {"Vzz_1e21_V_per_m2": -3.83, "asymmetry": 0.65, "Vzz_axis": "at 90° to the line to its nearest atom, an H", "isotope": "14N", "quadrupole_coupling_size_MHz": 1.89, "highest_NQR_line_MHz": 1.72}}}, "structure": {"cell": {"a": 5.034, "b": 9.106, "c": 11.82, "alpha": 67.07, "beta": 83.5, "gamma": 85.73}, "sites": [["C", "2i", 0.0172, 0.2789, 0.1301], ["C", "2i", 0.0271, 0.7899, 0.5488], ["C", "2i", 0.079, 0.7455, 0.6756], ["C", "2i", 0.1588, 0.6296, 0.3358], ["C", "2i", 0.1616, 0.6649, 0.1981], ["C", "2i", 0.2109, 0.7799, 0.3556], ["C", "2i", 0.2289, 0.6436, 0.8637], ["C", "2i", 0.2905, 0.6597, 0.7408], ["C", "2i", 0.42, 0.7422, 0.1263], ["C", "2i", 0.4771, 0.849, 0.2885], ["C", "2i", 0.4732, 0.8887, 0.1515], ["H", "2i", 0.0319, 0.4195, 0.6148], ["H", "2i", -0.0078, 0.7463, 0.1617], ["H", "2i", 0.0507, 0.8705, 0.3241], ["H", "2i", 0.1339, 0.2645, 0.0525], ["H", "2i", 0.1309, 0.5555, 0.1845], ["H", "2i", 0.2757, 0.1481, 0.2689], ["H", "2i", 0.315, 0.5398, 0.3769], ["H", "2i", 0.3475, 0.5828, 0.9402], ["H", "2i", 0.3163, 0.9811, 0.1169], ["H", "2i", 0.3368, 0.0583, 0.8956], ["H", "2i", 0.4086, 0.7751, 0.0275], ["H", "2i", 0.3649, 0.242, 0.6743], ["H", "2i", 0.468, 0.6174, 0.7012], ["H", "2i", 0.3866, 0.0412, 0.6184], ["H", "2i", 0.4127, 0.3445, 0.8468], ["O", "2i", 0.1779, 0.1397, 0.4939], ["O", "2i", 0.2281, 0.741, 0.4852], ["O", "2i", 0.4695, 0.0103, 0.6953], ["N", "2i", 0.1058, 0.2185, 0.2437]], "relaxed_in": "r²SCAN+rVV10", "starting_structure": "a measured one from the Crystallography Open Database"}, "ground_state": {"method": "r²SCAN+rVV10", "program": "dft", "energy_above_hull_meV_per_atom": 146, "magnetic_order": "none"}, "notes_on_the_results": {"notes": ["By Löwdin's projections, N's p orbital along the axis of Vzz holds 1.48 electrons, and the two across it 1.25 each on average. These counts move charge from anions to cations, so they compare only between sites with like neighbours, and to about 0.03 electron. In our tests such counts followed large changes of a gradient, but not always those of about 10%.", "Where the asymmetry is near 1, Vzz's sign and axis say little.", "The remaining notes are on the crystal's structure and ground state.", "Its volume ends 8% smaller than in the measured structure from which it began. The calculation leaves out thermal and zero-point expansion."]}, "run_times": {"this_property": ["r²SCAN+rVV10 single point with electric field gradients (60 atoms, 84 k-points): 20 s on 16 vCPUs (AMD EPYC).", "r²SCAN+rVV10 single point (60 atoms, 84 k-points): 36 s on 16 vCPUs (AMD EPYC).", "Together these used 15 vCPU-minutes."]}}